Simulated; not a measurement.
{"formula": "Ti4PdAl5", "space_group": "P4/mmm", "property": "magnetic moments under pressure", "method": {"name": "r²SCAN, from cells of slightly less and more volume with the shape and atoms relaxed, at 0 K", "program": "dft", "known_error": "In our tests of r²SCAN on three strongly magnetic metals, the net moment's fall with pressure was within 12% of the measured one in two of them, but three times too small in YFe₂, and in 29 crystals whose d ln m/d ln V was 1 or more, another meta-GGA found no magnetic order in half, and typically differed by a factor of two in the rest."}, "caution": "The crystal's structure or ground state is in some doubt; see the notes after the results.", "values": {"log_moment_slope_with_log_volume": null, "hydrostatic_bulk_modulus_GPa": 121}, "structure": {"cell": {"a": 2.847, "c": 19.417}, "sites": [["Ti", "2g", 0, 0, 0.1884], ["Ti", "2g", 0, 0, 0.3961], ["Pd", "1a", 0, 0, 0], ["Al", "1d", 0.5, 0.5, 0.5], ["Al", "2h", 0.5, 0.5, 0.0877], ["Al", "2h", 0.5, 0.5, 0.2927]], "relaxed_in": "r²SCAN", "starting_structure": "a calculated one from the Alexandria database"}, "ground_state": {"method": "r²SCAN", "program": "dft", "energy_above_hull_meV_per_atom": 16, "magnetic_order": "antiferromagnetic", "kind_of_order_is_decided_in_this_method": false}, "notes_on_the_results": {"notes": ["With 2% less and more volume (steps of 0.02 in ln V), and the shape and atoms relaxed, in the same magnetic order, the pressure changes by +2.53 and −2.32 GPa, which is a bulk modulus of 121 GPa. Each 1% of volume changes a by 0.30% and c by 0.40%.", "The moments are lost when squeezed, so no slope is given. From the squeezed cell to the stretched one, the integral of the spin density's size is 0.000, 0.119 and 0.180 μB per atom.", "The remaining notes are on the crystal's structure and ground state.", "The magnetic order is undecided, since the lowest states are too close to rank with confidence. Only some starts reach its moments, and DFT often gives such a metal moments that the real one lacks, so this one's may not be real."]}, "run_times": {"this_property": ["r²SCAN relaxation in a fixed cell, 9 runs (20 atoms, 288 k-points, spin-polarised): from 38 s (1 step) to 2.1 min (3 steps) on 16 vCPUs (AMD EPYC), summing to 12 min."]}}